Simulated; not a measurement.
{"formula": "Ca2RhPd3Ge4", "space_group": "P-4m2", "property": "orbital make-up of the electronic states", "method": {"name": "r²SCAN, with Löwdin's projections of the states", "program": "our DFT code", "known_error": "In our tests on 61 crystals, our DFT code and VASP agreed within 0.05 eV on a centre and 1 point on a share nine times in ten, but another choice of orbitals often changes a share by 10 to 60% of itself, and typically moves a centre by 0.1 eV, or by 0.3 for an early metal's d and 0.7 for a metal's p."}, "notes": ["Our DFT code projects the states on free atoms' orbitals, made orthogonal by Löwdin's method, and our own script averages over energy, so counts and shares are approximate.", "A shell's centre is the mean energy of the middle 80% of its filled states, over all its element's atoms, and its marks are the means around their 10% and 90% points. Its count includes its share of the bonds, so a formally empty shell has one too.", "Energies are from the Fermi level, and states are counted down to −12 eV, or −17 for Ge 4s and Ge 4p. A shell may have gaps between its marks, so its centre is a mean and needn't be a level. Weight in a distant band can pull a mark far out, and the centre too.", "Densities of states are of both spins, and are converged to about 5%, except beside narrow peaks and in dips. Those at the Fermi level are averaged over about 0.1 eV, so beside a steep edge they take in its tail.", "The rest of the states lies in shells that aren't named, such as most elements' outer s, or in no orbital, as between the atoms. Most metals' empty p shells aren't projected on, so their neighbours' counts and shares take in part of that weight.", "The empty d shell of Ca is projected on for the shares, and not for the counts.", "The d shell of Ca is wide enough to take in part of the neighbours' states, so its weight at the Fermi level can be too high."], "values": {"filled_shells": {"Rh 4d": {"electrons_per_atom": 8.4, "centre_eV": -2.91, "lower_mark_eV": -5.0, "upper_mark_eV": -1.5}, "Pd 4d": {"electrons_per_atom": 9.3, "centre_eV": -3.84, "lower_mark_eV": -5.4, "upper_mark_eV": -2.1}, "Ge 4s": {"electrons_per_atom": 1.5, "centre_eV": -8.92, "lower_mark_eV": -10.8, "upper_mark_eV": -2.5}, "Ge 4p": {"electrons_per_atom": 3.0, "centre_eV": -3.43, "lower_mark_eV": -6.2, "upper_mark_eV": -0.6}}, "states_at_the_fermi_level_per_eV_per_atom": 0.42, "mean_states_per_eV_per_atom_in_ranges_from_the_fermi_level": {"−1.5 to 0 eV": 0.41, "−0.3 to 0 eV": 0.38, "0 to 0.3 eV": 0.49, "0 to 1.5 eV": 0.43}, "shares_at_the_fermi_level_percent": {"Ge 4p": 41, "Pd 4d": 18, "Ca 3d": 15, "Rh 4d": 15, "Ge 4s": 4, "the rest": 7}, "states_at_the_fermi_level_per_eV_per_atom_of_its_element": {"Ca 3d": 0.32, "Rh 4d": 0.62, "Pd 4d": 0.25, "Ge 4s": 0.044, "Ge 4p": 0.43}}, "structure": {"cell": {"a": 4.153, "c": 10.658}, "sites": [["Ca", "2g", 0, 0.5, 0.2524], ["Rh", "1a", 0, 0, 0], ["Pd", "1b", 0.5, 0.5, 0], ["Pd", "2g", 0, 0.5, 0.6382], ["Ge", "1c", 0.5, 0.5, 0.5], ["Ge", "1d", 0, 0, 0.5], ["Ge", "2g", 0, 0.5, 0.8709]], "relaxed_in": "r²SCAN", "starting_structure": "a calculated one from the Alexandria database"}, "ground_state": {"method": "r²SCAN", "program": "our DFT code", "energy_above_hull_meV_per_atom": 40, "magnetic_order": "none"}, "notes_on_the_results": {"notes": ["Within 1.5 eV of the Fermi level the density of states, per eV and atom and averaged over about 0.1 eV, is highest (0.53) at −0.65 eV. Within 1.5 eV of the Fermi level it is lowest (0.27) at +1.35 eV."]}, "run_times": {"this_property": ["Our DFT code, r²SCAN single point with density of states, 2 runs (10 atoms, 324 k-points, 1,792-point k-mesh for the density of states): 36 to 39 s each on 16 vCPUs (AMD EPYC).", "Of these, the runs added for the analysis of the shells (methods run: r²SCAN) used 10 vCPU-minutes.", "Of these, the runs added for the analysis of the Fermi level (methods run: r²SCAN) used 9.6 vCPU-minutes.", "A calculation may also rest on runs that weren't added for it."]}}